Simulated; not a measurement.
{"formula": "TbB4", "space_group": "P4/mbm", "property": "relaxed structure and ground state", "method": {"name": "optB86b-vdW", "program": "VASP 6.6.1", "in_general": "The crystal is relaxed with density functional theory in VASP, a plane-wave PAW code, using optB86b-vdW, a nonlocal van der Waals functional, with spin. DFT starts from a learned potential's guess (PET-MAD or PET-OMat) where that lies near the starting structure, and from the starting structure too where the guess goes far. A few collinear magnetic orders are tried wherever a moment survives, and the relaxation keeps the starting symmetry unless such an order lowers it. All this is at 0 K, for perfectly ordered crystals, without zero-point energy, spin–orbit coupling or a Hubbard U. VASP gives the energies, forces and stresses, and our own optimiser moves the atoms and the cell, with the stress corrected for the finite cutoff.", "caveats": ["Holding 4f in the core can leave false steps in formation energy against La and Lu, which keep it in the valence. We haven't measured them in optB86b-vdW. A frozen 4f shell overstates the lanthanides' contraction. In our r²SCAN tests against measured cells, insulators' volumes were typically 2% too large with Pr or Nd and 1 to 2% too small with Dy to Tm, against 0.5% too large with Y, La or Lu.", "Our PAW files hold the 4f electrons of Tb in the core, as those of a trivalent ion, so its 4f moments and levels are left out unless a method treats that shell by name."]}, "notes": ["Tb is calculated as trivalent, with its 4f electrons held in the core, so their moment and levels are left out.", "Holding 4f in the core can leave false steps in formation energy against La and Lu, which keep it in the valence. We haven't measured them in optB86b-vdW. A frozen 4f shell overstates the lanthanides' contraction. In our r²SCAN tests against measured cells, insulators' volumes were typically 2% too large with Pr or Nd and 1 to 2% too small with Dy to Tm, against 0.5% too large with Y, La or Lu."], "values": {"volume_Å3_per_atom": 10.14, "density_g_per_cm3": 6.62, "formation_energy_eV_per_atom": -0.635, "band_gap_eV": 0.0, "magnetic_order_without_4f_moments": "none"}, "structure": {"cell": {"a": 7.103, "c": 4.02}, "sites": [["Tb", "4g", 0.1825, 0.6825, 0], ["B", "4e", 0, 0, 0.2029], ["B", "4h", 0.4129, 0.9129, 0.5], ["B", "8j", 0.0388, 0.1763, 0.5]], "relaxed_in": "optB86b-vdW", "starting_structure": "a measured one from the Crystallography Open Database", "before_relaxation": {"space_group": "P4/mbm", "cell": {"a": 7.12, "c": 4.031}, "sites": [["Tb", "4g", 0.183, 0.683, 0], ["B", "4e", 0, 0, 0.207], ["B", "4h", 0.418, 0.918, 0.5], ["B", "8j", 0.044, 0.176, 0.5]]}}, "measured": ["Measured at an unlisted temperature: a = 7.120 Å and c = 4.031 Å (Elf et al., Solid State Communications, 1981; COD 1511519). The relaxed volume is 0.8% smaller. In the measured cell, the relaxed fractional coordinates put every atom within 0.06 Å of its measured place."], "notes_on_the_results": {"notes": ["Relaxed TbB₄: space group P4/mbm, 20 atoms in the primitive cell, 10.14 Å³ per atom, 6.62 g/cm³", "Neighbours: Tb has 18 B at 2.73 to 3.07 Å and 5 Tb (1 at 3.67 and 4 at 3.68 Å). B1 has 5 B (1 at 1.63 and 4 at 1.75 Å) and 4 Tb at 2.73 Å. B2 has 3 B (2 at 1.72 and 1 at 1.75 Å) and 6 Tb (4 at 2.86 and 2 at 3.07 Å). B3 has 5 B (1 at 1.72, 2 at 1.75 and 2 at 1.81 Å) and 4 Tb (2 at 2.74 and 2 at 2.82 Å).", "Formation energy: −0.635 eV per atom, from hcp Tb (space group P6_3/mmc) and α-rhombohedral B (space group R-3m).", "Magnetism: no moments survive from a start with parallel spins. Tb's 4f moment is left out, since its 4f electrons are held in the core.", "Band gap (optB86b-vdW): none, so it is a metal. Its electrons could fill whole bands, but these overlap the next by at least 0.83 eV. The density of states at the Fermi level, averaged over about 0.1 eV, is 0.10 per eV per atom."]}, "run_times": {"this_calculation": ["VASP, optB86b-vdW single point, 2 runs (20 atoms): 24 s (24 k-points, spin-polarised, light settings) and 57 s (216 k-points) on 32 vCPUs (AMD EPYC).", "The learned potential PET-OMat, finite-difference Hessian to precondition DFT's relaxation, 2 runs (20 atoms): 14 to 15 s each on 4 vCPUs (AMD EPYC).", "VASP, optB86b-vdW relaxation, 2 runs (20 atoms, 3 steps): 1.7 min (90 k-points) and 2.1 min (216 k-points) on 32 vCPUs (AMD EPYC).", "VASP, optB86b-vdW single point with band energies (20 atoms, 216 k-points, bands at 69 k-points): 72 s on 32 vCPUs (AMD EPYC).", "Together these used 3.4 vCPU-hours."]}}